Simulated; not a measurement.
{"formula": "Na5UO2(HSO4)(SO4)3·H2O", "space_group": "P-1", "property": "electric field gradients and quadrupole couplings", "method": {"name": "r²SCAN", "program": "dft", "known_error": "In our tests on 74 crystals, 83 quadrupole couplings of various elements lay typically 10% from the measured ones, and within 25% four times in five, though small ones can be far off."}, "notes": ["The gradients are for atoms at rest. Vzz is the tensor's principal value of largest size. A coupling is the size of eQVzz/h, for the isotope's tabulated quadrupole moment Q (Stone, IAEA, INDC(NDS)-0833, 2021). A site's number counts its element's sites in the structure's order. The gradients are calculated with harder PAW data than usual, which can change the gradients at elements other than U by about a tenth.", "Spin–orbit coupling is left out, which can move the gradients at and beside U. In our tests it moved some heavy elements' by next to nothing, and Bi's in Bi₂Se₃ by over half.", "Our tests had no ²H. Where water or a CH₃, NH₃ or NH₄ group turns, a measured coupling is an average, and can be far smaller.", "The remaining notes are on the crystal's structure and ground state.", "Where empty 5f levels set the gap, that in r²SCAN can be far narrower than a hybrid functional's, and we haven't tested it against measurement.", "With spin–orbit coupling a gap in r²SCAN is usually too narrow, so it needn't be nearer the real one than the gap without."], "caution": "Some of these results are doubtful; see the notes after them.", "structure": {"cell": {"a": 5.285, "b": 11.469, "c": 13.516, "alpha": 102.32, "beta": 97.79, "gamma": 91.48}, "sites": [["Na", "1a", 0, 0, 0], ["Na", "1g", 0, 0.5, 0.5], ["Na", "2i", -0.0011, 0.5044, 0.7534], ["Na", "2i", 0.0509, 0.7877, 0.1776], ["Na", "2i", 0.4193, 0.029, 0.3867], ["Na", "2i", 0.4674, 0.6746, 0.4099], ["U", "2i", 0.4794, 0.2728, 0.0793], ["H", "2i", 0.0278, 0.9226, 0.7544], ["H", "2i", 0.1388, 0.1974, 0.2862], ["H", "2i", 0.0585, 0.8646, 0.5991], ["S", "2i", 0.0453, 0.1739, 0.5652], ["S", "2i", 0.4659, 0.3875, 0.3518], ["S", "2i", 0.4705, 0.6031, 0.1432], ["S", "2i", 0.4863, 0.0267, 0.8623], ["O", "2i", 0.0429, 0.3043, 0.5825], ["O", "2i", 0.0706, 0.1283, 0.3069], ["O", "2i", 0.0694, 0.8742, 0.359], ["O", "2i", 0.1378, 0.8788, 0.5372], ["O", "2i", 0.1674, 0.2349, 0.0083], ["O", "2i", 0.2048, 0.6953, 0.8537], ["O", "2i", 0.2059, 0.0212, 0.8589], ["O", "2i", 0.2526, 0.3766, 0.8302], ["O", "2i", 0.3016, 0.1331, 0.5505], ["O", "2i", 0.2857, 0.5547, 0.6515], ["O", "2i", 0.2916, 0.48, 0.3906], ["O", "2i", 0.3342, 0.6405, 0.2317], ["O", "2i", 0.3422, 0.3286, 0.2435], ["O", "2i", 0.3707, 0.6695, 0.0639], ["O", "2i", 0.3879, 0.8986, 0.0371], ["O", "2i", 0.4002, 0.4732, 0.0991], ["O", "2i", 0.4141, 0.0947, 0.1432], ["O", "2i", 0.4372, 0.924, 0.2207], ["O", "2i", 0.4868, 0.2962, 0.4124]], "relaxed_in": "r²SCAN", "starting_structure": "a measured one from the Crystallography Open Database"}, "values": {"sites": {"Na1": {"Vzz_1e21_V_per_m2": 1.37, "asymmetry": 0.75, "isotope": "23Na", "quadrupole_coupling_size_MHz": 3.45, "highest_NQR_line_MHz": 1.88}, "Na2": {"Vzz_1e21_V_per_m2": 2.07, "asymmetry": 0.42, "isotope": "23Na", "quadrupole_coupling_size_MHz": 5.22, "highest_NQR_line_MHz": 2.69}, "Na3": {"Vzz_1e21_V_per_m2": 1.04, "asymmetry": 0.41, "isotope": "23Na", "quadrupole_coupling_size_MHz": 2.62, "highest_NQR_line_MHz": 1.34}, "Na4": {"Vzz_1e21_V_per_m2": -0.46, "asymmetry": 0.49, "isotope": "23Na", "quadrupole_coupling_size_MHz": 1.17, "highest_NQR_line_MHz": 0.606}, "Na5": {"Vzz_1e21_V_per_m2": 0.87, "asymmetry": 0.71, "isotope": "23Na", "quadrupole_coupling_size_MHz": 2.19, "highest_NQR_line_MHz": 1.18}, "Na6": {"Vzz_1e21_V_per_m2": 1.51, "asymmetry": 0.33, "isotope": "23Na", "quadrupole_coupling_size_MHz": 3.81, "highest_NQR_line_MHz": 1.94}, "U": {"Vzz_1e21_V_per_m2": 101, "asymmetry": 0.07, "Vzz_axis": "towards a neighbouring O"}, "H1": {"Vzz_1e21_V_per_m2": 3.31, "asymmetry": 0.13, "isotope": "2H", "quadrupole_coupling_size_MHz": 0.229, "highest_NQR_line_MHz": 0.179}, "H2": {"Vzz_1e21_V_per_m2": 3.77, "asymmetry": 0.12, "isotope": "2H", "quadrupole_coupling_size_MHz": 0.261, "highest_NQR_line_MHz": 0.203}, "H3": {"Vzz_1e21_V_per_m2": 1.86, "asymmetry": 0.26, "isotope": "2H", "quadrupole_coupling_size_MHz": 0.128, "highest_NQR_line_MHz": 0.105}, "S1": {"Vzz_1e21_V_per_m2": 5.78, "asymmetry": 0.16, "isotope": "33S", "quadrupole_coupling_size_MHz": 9.7, "highest_NQR_line_MHz": 4.87}, "S2": {"Vzz_1e21_V_per_m2": 3.17, "asymmetry": 0.55, "isotope": "33S", "quadrupole_coupling_size_MHz": 5.32, "highest_NQR_line_MHz": 2.79}, "S3": {"Vzz_1e21_V_per_m2": -2.31, "asymmetry": 0.95, "isotope": "33S", "quadrupole_coupling_size_MHz": 3.87, "highest_NQR_line_MHz": 2.21}, "S4": {"Vzz_1e21_V_per_m2": -2.53, "asymmetry": 0.58, "isotope": "33S", "quadrupole_coupling_size_MHz": 4.24, "highest_NQR_line_MHz": 2.23}, "O1": {"Vzz_1e21_V_per_m2": 12.9, "asymmetry": 0.05, "isotope": "17O", "quadrupole_coupling_size_MHz": 7.96, "highest_NQR_line_MHz": 2.39}, "O2": {"Vzz_1e21_V_per_m2": -13.6, "asymmetry": 0.74, "isotope": "17O", "quadrupole_coupling_size_MHz": 8.43, "highest_NQR_line_MHz": 2.33}, "O3": {"Vzz_1e21_V_per_m2": 12.9, "asymmetry": 0.15, "isotope": "17O", "quadrupole_coupling_size_MHz": 8.0, "highest_NQR_line_MHz": 2.39}, "O4": {"Vzz_1e21_V_per_m2": 14.4, "asymmetry": 0.9, "isotope": "17O", "quadrupole_coupling_size_MHz": 8.93, "highest_NQR_line_MHz": 2.4}, "O5": {"Vzz_1e21_V_per_m2": 0.82, "asymmetry": 0.47, "isotope": "17O", "quadrupole_coupling_size_MHz": 0.507, "highest_NQR_line_MHz": 0.146}, "O6": {"Vzz_1e21_V_per_m2": -0.71, "asymmetry": 0.81, "isotope": "17O", "quadrupole_coupling_size_MHz": 0.441, "highest_NQR_line_MHz": 0.12}, "O7": {"Vzz_1e21_V_per_m2": 13.4, "asymmetry": 0.1, "isotope": "17O", "quadrupole_coupling_size_MHz": 8.28, "highest_NQR_line_MHz": 2.48}, "O8": {"Vzz_1e21_V_per_m2": 12.9, "asymmetry": 0.1, "isotope": "17O", "quadrupole_coupling_size_MHz": 8.01, "highest_NQR_line_MHz": 2.4}, "O9": {"Vzz_1e21_V_per_m2": 13.4, "asymmetry": 0.16, "isotope": "17O", "quadrupole_coupling_size_MHz": 8.32, "highest_NQR_line_MHz": 2.48}, "O10": {"Vzz_1e21_V_per_m2": 13.0, "asymmetry": 0.11, "isotope": "17O", "quadrupole_coupling_size_MHz": 8.02, "highest_NQR_line_MHz": 2.4}, "O11": {"Vzz_1e21_V_per_m2": 13.3, "asymmetry": 0.07, "isotope": "17O", "quadrupole_coupling_size_MHz": 8.23, "highest_NQR_line_MHz": 2.47}, "O12": {"Vzz_1e21_V_per_m2": 13.3, "asymmetry": 0.03, "isotope": "17O", "quadrupole_coupling_size_MHz": 8.2, "highest_NQR_line_MHz": 2.46}, "O13": {"Vzz_1e21_V_per_m2": 13.6, "asymmetry": 0.12, "isotope": "17O", "quadrupole_coupling_size_MHz": 8.42, "highest_NQR_line_MHz": 2.52}, "O14": {"Vzz_1e21_V_per_m2": 13.7, "asymmetry": 0.13, "isotope": "17O", "quadrupole_coupling_size_MHz": 8.46, "highest_NQR_line_MHz": 2.53}, "O15": {"Vzz_1e21_V_per_m2": 13.8, "asymmetry": 0.22, "isotope": "17O", "quadrupole_coupling_size_MHz": 8.51, "highest_NQR_line_MHz": 2.53}, "O16": {"Vzz_1e21_V_per_m2": 13.9, "asymmetry": 0.01, "isotope": "17O", "quadrupole_coupling_size_MHz": 8.58, "highest_NQR_line_MHz": 2.57}, "O17": {"Vzz_1e21_V_per_m2": 13.7, "asymmetry": 0.06, "isotope": "17O", "quadrupole_coupling_size_MHz": 8.49, "highest_NQR_line_MHz": 2.54}, "O18": {"Vzz_1e21_V_per_m2": 12.7, "asymmetry": 0.08, "isotope": "17O", "quadrupole_coupling_size_MHz": 7.87, "highest_NQR_line_MHz": 2.36}, "O19": {"Vzz_1e21_V_per_m2": 12.8, "asymmetry": 0.1, "isotope": "17O", "quadrupole_coupling_size_MHz": 7.94, "highest_NQR_line_MHz": 2.38}}}, "ground_state": {"method": "r²SCAN", "program": "dft", "energy_above_hull_meV_per_atom": 0, "magnetic_order": "none"}, "notes_on_the_results": {"notes": ["Where the asymmetry is near 1, Vzz's sign and axis say little.", "The remaining notes are on the crystal's structure and ground state.", "The ground state's band edges weren't searched for again with spin–orbit coupling, so its gap with that may be too wide."]}, "run_times": {"this_property": ["r²SCAN single point with electric field gradients (64 atoms, 63 k-points, 800 eV cutoff): 9.6 min on 16 vCPUs (AMD EPYC)."]}}